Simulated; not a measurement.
{"formula": "SiC", "space_group": "P3m1", "property": "Pockels effect", "method": {"name": "r²SCAN perturbation theory for χ⁽²⁾, the Raman tensors, the Born charges and the vibrations at Γ, in a clamped cell at 0 K and at low optical frequency", "program": "The DFT code for χ⁽²⁾, the Raman tensors and the refractive indices for the vibrations, the Born charges and the clamped permittivity for the crystal's structure, with our own scripts for combining those by Veithen, Gonze and Ghosez's formula", "known_error": "In our tests on ten bulk crystals with gaps over 1.5 eV in r²SCAN, a main entry was typically 16% from the measured one and 0.6 to 1.3 times it, but three or four times off against films of AlN and GaN, and other entries were rougher."}, "notes": ["r is in Voigt's notation, with x along a and z along c. Symmetry gives the entries that aren't listed, and all change sign in the inverted crystal.", "Each largest value is over all polarisations of the light and directions of the field. The field's sense, which isn't given, is the one that makes r positive, and its parts' signs follow that.", "A field E changes the refractive index n by −n³rE/2.", "The remaining notes are on the crystal's structure and ground state.", "The gap in r²SCAN is typically 20 to 30% too narrow, by our tests."], "structure": {"cell": {"a": 3.078, "c": 47.85}, "sites": [["Si", "1a", 0, 0, 0], ["Si", "1a", 0, 0, 0.1053], ["Si", "1a", 0, 0, 0.2106], ["Si", "1a", 0, 0, 0.3159], ["Si", "1a", 0, 0, 0.5264], ["Si", "1a", 0, 0, 0.6842], ["Si", "1a", 0, 0, 0.8947], ["Si", "1b", "1/3", "2/3", 0.0527], ["Si", "1b", "1/3", "2/3", 0.2632], ["Si", "1b", "1/3", "2/3", 0.4211], ["Si", "1b", "1/3", "2/3", 0.6316], ["Si", "1b", "1/3", "2/3", 0.7368], ["Si", "1b", "1/3", "2/3", 0.8421], ["Si", "1c", "2/3", "1/3", 0.1579], ["Si", "1c", "2/3", "1/3", 0.3684], ["Si", "1c", "2/3", "1/3", 0.4737], ["Si", "1c", "2/3", "1/3", 0.579], ["Si", "1c", "2/3", "1/3", 0.7895], ["Si", "1c", "2/3", "1/3", 0.9474], ["C", "1a", 0, 0, 0.0395], ["C", "1a", 0, 0, 0.1447], ["C", "1a", 0, 0, 0.25], ["C", "1a", 0, 0, 0.3553], ["C", "1a", 0, 0, 0.5659], ["C", "1a", 0, 0, 0.7238], ["C", "1a", 0, 0, 0.9342], ["C", "1b", "1/3", "2/3", 0.0922], ["C", "1b", "1/3", "2/3", 0.3028], ["C", "1b", "1/3", "2/3", 0.4607], ["C", "1b", "1/3", "2/3", 0.671], ["C", "1b", "1/3", "2/3", 0.7763], ["C", "1b", "1/3", "2/3", 0.8816], ["C", "1c", "2/3", "1/3", 0.1975], ["C", "1c", "2/3", "1/3", 0.4079], ["C", "1c", "2/3", "1/3", 0.5132], ["C", "1c", "2/3", "1/3", 0.6185], ["C", "1c", "2/3", "1/3", 0.8291], ["C", "1c", "2/3", "1/3", 0.987]], "relaxed_in": "r²SCAN", "starting_structure": "a measured one from the Crystallography Open Database"}, "values": {"largest_r_pm_per_V": 0.35, "largest_n3r_pm_per_V": 5.95, "largest_n3r_over_the_permittivity_along_the_field_pm_per_V": 0.6, "of_the_largest_r": {"light_polarised": "at θ = 59° from z and φ = 30° from x", "field": "at θ = 64° from z and φ = 30° from x", "electrons_part_pm_per_V": 0.58, "ions_part_pm_per_V": -0.23, "clamped_permittivity_along_the_field": 9.87, "vibrations_that_give_most": [{"frequency_cm-1": 800, "part_pm_per_V": -0.23, "kinetic_energy": "70% on C and 30% on Si"}]}, "r_pm_per_V": {"r51": 0.29, "r13": 0.28, "r33": -0.18, "r22": -0.07}, "electrons_parts_pm_per_V": {"r51": 0.53, "r13": 0.55, "r33": -0.87, "r22": -0.12}, "ions_parts_pm_per_V": {"r51": -0.24, "r13": -0.27, "r33": 0.69, "r22": 0.05}, "refractive_indices_for_light_polarised": {"across c": 2.562, "along c": 2.606}}, "measured": ["Measured on SiC (phase not stated): refractive index 2.6296 (at 656.3 nm, in the basal plane, uniaxial polytype, not named).", "Measured on SiC (P63mc): refractive index 2.7237 (at 546.1 nm, along c, minimum deviation).", "Measured on SiC (4-layer polytype, P63mc): refractive index 2.6588 (at 589.3 nm, in the basal plane, 300 K, Shaffer's dispersion data).", "Measured on SiC (6H, P63mc): refractive index 2.682 (at 616 nm, along c, prism).", "Measured on SiC (phase not stated): refractive index 2.648 (at 589 nm, in the basal plane).", "Measured on SiC (moissanite, P63mc): refractive index 2.654 (single crystal, at 755 nm, along c)."], "ground_state": {"method": "r²SCAN", "program": "dft", "energy_above_hull_meV_per_atom": 0, "magnetic_order": "none"}, "notes_on_the_results": {"notes": ["The electrons' response keeps r²SCAN's own gap, which is about 2.7 eV on its k-mesh, though a mesh can miss the band edges. The cell is clamped, as above its acoustic resonances, so the part that a piezoelectric strain adds is left out.", "The product n³r is largest for about the same light and field as r.", "The ratio of n³r to the clamped permittivity along the field is largest for about the same light and field as r.", "The structure was relaxed with older ones. The vibrations and the Born charges have the older ones too."]}, "run_times": {"this_property": ["r²SCAN DFPT Γ-point phonons, permittivity and Born charges with their ground state (38 atoms, 64 k-points, further k-points of its own for the field's response): 2.7 min on 16 vCPUs (AMD EPYC).", "r²SCAN DFPT Raman tensors and χ⁽²⁾ with their ground state (38 atoms, 25 k-points, further k-points of its own for the field's response): 6.0 min on 16 vCPUs (Intel Xeon).", "Together these used 2.3 vCPU-hours."]}}